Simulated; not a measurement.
{"material": "amorphous Si₀.₇Ti₀.₃O₂ on monolayer MoS₂", "family": "amorphous insulators on monolayer channels", "design": {"channel": "MoS2", "host": "Si", "guest": "Ti", "share": 0.3, "nitrogen": 0}, "what": "one periodic stack of amorphous Si₀.₇Ti₀.₃O₂ and monolayer MoS₂, with two interfaces", "formula": "Mo12Ti12H8O84S24Si28", "method": "A stack is periodic, with one perfect trigonal prismatic sheet of 12 formula units between the two faces of a film of the insulator. The film was melted and quenched alone by the learned potential PET-MAD, with every mass set to 25 u, and four hydrogens on each face, which extra anions balance (two H₂O in an oxide). Restraints kept it within 21 Å, the anions apart, and each hydrogen on an anion near its face. That potential, with D3's dispersion, laid the sheet on the film and set the stack's height. Then r²SCAN+rVV10 relaxed its atoms for up to about eight steps at Γ, and r²SCAN at one other k-point lined up the sheet and the film's middle by the potentials at their atoms. The insulator's edges are medians over 6 cells of the glass alone, which PET-MAD quenched and r²SCAN relaxed. They are from PBE0 with 1/ε∞ of exact exchange, in one snapshot of PET-MAD's zero-point and 300 K vibrations. The sheet is cut from the 2H crystal, as r²SCAN+rVV10 relaxes that. Its edges are the free sheet's in HSE06, each moved as spin–orbit coupling moves r²SCAN's. The code is our DFT code, but for the crystal, the spin–orbit shifts and the glass's ε∞, which are VASP's.", "check_against_measurements": {"summary": "This method failed its check, against 20 barriers for holes by photoemission on MoS₂ and WS₂ of one or more layers. A change of insulator was 1.31 eV off (root mean square), where 0.5 was allowed and predicting no change gives 1.28. The values were 1.0 eV off, and the worst, one each of TiO₂ and ZnO, 2.5 eV. Three changes of channel on silica were 0.95 eV off, against 0.57. Six conduction edges by internal photoemission were from 0.4 eV too low to 1.4 eV too high. These figures are from before hydrogen was tethered to the anions in the melt. The channel's gap, which the barrier for electrons subtracts, is unchecked, as are the density, the permittivity and the bonds.", "properties": {}}, "caveats": ["The barriers rest on the dipoles of the film's faces, which the potential and the assumed amount of hydrogen set, and the standard errors leave that out. The potential feels no long-range field, and nothing keeps a film unpolarised. So a stack's barriers are for the film's middle, between faces whose own can differ by 2 eV. An insulator that is grown on a sheet may meet it quite differently, and its screening of the sheet's gap isn't included.", "A stack has a gap if r²SCAN gives it over 0.3 eV at its one k-point. The others are averaged in, and the mean is unsound if they are the majority.", "By our own rule, a cell is partly crystallised if its cations' strongest Bragg peak is over half a perfect crystal's. Glassy ones have 0.15 to 0.4 of it, and some lie between.", "The hybrid's gaps of these glasses can miss those of real films by about 2 eV either way. Silica's is 9.9 eV against a measured 8.9 (Afanas'ev and Stesmans, 2000).", "The quick quench leaves defects in some films, such as molecules of water, or silicon with under four anions."], "against_photoemission": "This very pair wasn't compared. In the check's SiO₂ on monolayer MoS₂, the insulator's conduction edge over the channel's valence edge is 1.41 eV above one group's measured value. In the check's SiO₂ on multilayer MoS₂, the insulator's conduction edge over the channel's valence edge is 0.97 eV above one group's measured value. This design may miss by another amount.", "this_stack": {"electron_barrier_ev": 1.431, "hole_barrier_ev": 3.693, "r2scan_gap_at_one_k_point_ev": 1.915}, "mean_of_all_stacks": {"electron_barrier_ev": 1.43, "hole_barrier_ev": 3.693, "percent_with_a_gap": 100.0}, "partly_crystallised": false, "strongest_bragg_peak_of_the_cations": 0.19, "closest_pair_across_without_hydrogen": {"atoms": "S–O", "angstrom": 3.1}, "hydrogens_on_no_anion": 0, "oxygens_with_two_or_more_hydrogens": 0, "silicons_with_under_four_anions": 0, "quench_ps": 13.8, "structure_from_learned_potential": {"lattice_angstrom": [[11.0, 0.0, 0.0], [-5.5, 9.526, 0.0], [0.0, 0.0, 28.902]], "sites_fractional": [["Mo", 0.1629, 0.6734, 0.0557], ["S", 0.8288, 0.3403, 0.0023], ["S", 0.8305, 0.3405, 0.1097], ["Mo", 0.3284, 0.0056, 0.0561], ["S", 0.9959, 0.673, 0.0021], ["S", 0.9967, 0.6738, 0.1097], ["Mo", 0.1628, 0.1728, 0.0558], ["S", 0.83, 0.8398, 0.002], ["S", 0.8299, 0.8402, 0.1095], ["Mo", 0.3292, 0.5064, 0.0559], ["S", 0.9965, 0.1732, 0.0019], ["S", 0.9964, 0.1736, 0.1094], ["Mo", 0.4959, 0.8401, 0.0559], ["S", 0.1635, 0.5068, 0.0019], ["S", 0.1622, 0.5067, 0.1095], ["Mo", 0.4954, 0.3399, 0.0561], ["S", 0.163, 0.0065, 0.0022], ["S", 0.1623, 0.0066, 0.1096], ["Mo", 0.6629, 0.6736, 0.0558], ["S", 0.3293, 0.3396, 0.0022], ["S", 0.3285, 0.3397, 0.1098], ["Mo", 0.8296, 0.0065, 0.0557], ["S", 0.4961, 0.6736, 0.0021], ["S", 0.4959, 0.674, 0.1095], ["Mo", 0.6633, 0.1731, 0.0561], ["S", 0.33, 0.8404, 0.0021], ["S", 0.3294, 0.8398, 0.1097], ["Mo", 0.8304, 0.5068, 0.056], ["S", 0.4957, 0.1731, 0.0031], ["S", 0.4958, 0.1731, 0.1097], ["Mo", 0.9966, 0.8398, 0.0558], ["S", 0.6628, 0.5062, 0.0024], ["S", 0.6636, 0.5069, 0.1092], ["Mo", 0.9961, 0.34, 0.0555], ["S", 0.6623, 0.0062, 0.0023], ["S", 0.663, 0.0064, 0.1097], ["Ti", 0.0897, 0.2023, 0.3318], ["O", 0.2105, 0.2254, 0.8045], ["O", 0.6122, 0.0864, 0.659], ["O", 0.4125, 0.554, 0.2883], ["O", 0.2532, 0.498, 0.2138], ["O", 0.0311, 0.8141, 0.5872], ["O", 0.191, 0.1124, 0.3263], ["O", 0.004, 0.4193, 0.9032], ["O", 0.676, 0.8274, 0.5051], ["O", 0.293, 0.5226, 0.6618], ["O", 0.4904, 0.321, 0.5642], ["O", 0.5933, 0.239, 0.8138], ["O", 0.5288, 0.7142, 0.4287], ["O", 0.4192, 0.8195, 0.6728], ["O", 0.6399, 0.4768, 0.29], ["Si", 0.4694, 0.1922, 0.8508], ["O", 0.1083, 0.7377, 0.3405], ["O", 0.6531, 0.1966, 0.5689], ["Si", 0.9761, 0.1924, 0.7235], ["O", 0.7439, 0.4041, 0.3596], ["Si", 0.7473, 0.3107, 0.7912], ["O", 0.7181, 0.9732, 0.4226], ["Ti", 0.5282, 0.9099, 0.6224], ["O", 0.8872, 0.6493, 0.516], ["Si", 0.6195, 0.4309, 0.3439], ["Si", 0.8891, 0.6809, 0.5706], ["Si", 0.0782, 0.2127, 0.5605], ["O", 0.0459, 0.3611, 0.7212], ["O", 0.1407, 0.9801, 0.6571], ["Ti", 0.3198, 0.1256, 0.3672], ["Ti", 0.1957, 0.2999, 0.4553], ["Si", 0.1903, 0.0926, 0.6981], ["O", 0.4448, 0.3191, 0.867], ["O", 0.9483, 0.563, 0.2736], ["O", 0.6047, 0.5575, 0.369], ["Si", 0.391, 0.3819, 0.5457], ["O", 0.8559, 0.3049, 0.8269], ["O", 0.1497, 0.4399, 0.4562], ["Si", 0.9026, 0.5028, 0.6481], ["Si", 0.9076, 0.2729, 0.8754], ["O", 0.4366, 0.118, 0.5076], ["Si", 0.0618, 0.5914, 0.3136], ["O", 0.7163, 0.7757, 0.2746], ["O", 0.8273, 0.1021, 0.6968], ["O", 0.9455, 0.1393, 0.7769], ["O", 0.9567, 0.2422, 0.5803], ["Ti", 0.1644, 0.5349, 0.6977], ["O", 0.5235, 0.7204, 0.6144], ["O", 0.0706, 0.5784, 0.6566], ["Si", 0.0409, 0.1419, 0.8194], ["O", 0.3672, 0.472, 0.4179], ["O", 0.5702, 0.9745, 0.7438], ["O", 0.4934, 0.5519, 0.5464], ["O", 0.1435, 0.0005, 0.4968], ["O", 0.7036, 0.6291, 0.7507], ["O", 0.2395, 0.1343, 0.4225], ["Si", 0.2768, 0.004, 0.5218], ["O", 0.3289, 0.9661, 0.3714], ["Si", 0.4591, 0.6011, 0.6541], ["O", 0.1982, 0.6007, 0.2891], ["Si", 0.1178, 0.9761, 0.6019], ["Si", 0.5507, 0.6158, 0.7503], ["Ti", 0.778, 0.5201, 0.4739], ["O", 0.8037, 0.4735, 0.7781], ["Ti", 0.6232, 0.7281, 0.5591], ["O", 0.436, 0.8691, 0.5674], ["O", 0.8462, 0.25, 0.4032], ["O", 0.2438, 0.3271, 0.5741], ["O", 0.1983, 0.023, 0.7469], ["O", 0.0049, 0.4695, 0.3531], ["Ti", 0.8877, 0.1042, 0.4008], ["O", 0.966, 0.0009, 0.432], ["O", 0.3449, 0.2205, 0.686], ["Si", 0.1967, 0.8133, 0.3866], ["O", 0.8639, 0.5455, 0.5992], ["O", 0.7647, 0.7154, 0.5814], ["O", 0.6069, 0.3763, 0.7126], ["Si", 0.564, 0.2451, 0.5367], ["Si", 0.2527, 0.4984, 0.2699], ["O", 0.0456, 0.0647, 0.5847], ["Si", 0.1003, 0.9869, 0.4426], ["O", 0.5449, 0.5558, 0.2056], ["O", 0.2553, 0.852, 0.5081], ["Si", 0.4665, 0.3754, 0.6969], ["O", 0.7086, 0.9856, 0.6009], ["O", 0.2564, 0.6675, 0.7421], ["O", 0.5418, 0.6932, 0.701], ["O", 0.5075, 0.9128, 0.4766], ["O", 0.7383, 0.238, 0.7423], ["Si", 0.3849, 0.8249, 0.5147], ["O", 0.517, 0.1344, 0.8953], ["O", 0.6774, 0.3531, 0.4997], ["Si", 0.6808, 0.1001, 0.7105], ["Si", 0.2015, 0.0691, 0.8001], ["O", 0.3469, 0.3378, 0.4923], ["O", 0.0993, 0.8523, 0.4193], ["O", 0.084, 0.1517, 0.7007], ["Si", 0.7465, 0.5148, 0.7327], ["O", 0.8541, 0.5688, 0.6903], ["O", 0.7798, 0.1674, 0.9081], ["O", 0.0747, 0.2107, 0.5035], ["O", 0.2491, 0.7145, 0.411], ["O", 0.4331, 0.451, 0.7407], ["O", 0.5015, 0.4794, 0.652], ["O", 0.0435, 0.9924, 0.8241], ["O", 0.0972, 0.2499, 0.3923], ["O", 0.336, 0.6637, 0.5019], ["O", 0.477, 0.2857, 0.3549], ["O", 0.6411, 0.5588, 0.455], ["O", 0.8901, 0.5028, 0.4318], ["Si", 0.8716, 0.4013, 0.388], ["O", 0.2677, 0.0331, 0.5762], ["Si", 0.6157, 0.8634, 0.4592], ["O", 0.5087, 0.7053, 0.7826], ["Ti", 0.446, 0.7891, 0.7339], ["O", 0.1489, 0.3418, 0.29], ["Ti", 0.2984, 0.601, 0.442], ["Si", 0.5381, 0.5695, 0.4179], ["O", 0.3257, 0.0655, 0.8278], ["O", 0.9023, 0.0772, 0.3392], ["O", 0.0034, 0.2005, 0.8646], ["O", 0.8352, 0.3354, 0.6463], ["Ti", 0.7805, 0.1832, 0.6063], ["Ti", 0.5833, 0.5972, 0.2664], ["H", 0.8525, 0.5345, 0.2815], ["H", 0.6023, 0.5507, 0.1813], ["H", 0.76, 0.8485, 0.2975], ["H", 0.3368, 0.5056, 0.2001], ["H", 0.4801, 0.1391, 0.9252], ["H", 0.0797, 0.4935, 0.8861], ["H", 0.6868, 0.1559, 0.9034], ["H", 0.3757, 0.3288, 0.8491]]}, "structure_after_r2scan": {"lattice_angstrom": [[11.0, 0.0, 0.0], [-5.5, 9.526, 0.0], [0.0, 0.0, 28.902]], "sites_fractional": [["Mo", 0.1135, 0.6461, 0.0607], ["S", 0.7798, 0.3126, 0.0063], ["S", 0.7803, 0.3129, 0.1144], ["Mo", 0.2796, 0.979, 0.0605], ["S", 0.947, 0.6459, 0.0064], ["S", 0.9463, 0.6458, 0.1145], ["Mo", 0.1134, 0.1462, 0.0603], ["S", 0.7804, 0.813, 0.0063], ["S", 0.78, 0.813, 0.1142], ["Mo", 0.2801, 0.4794, 0.0606], ["S", 0.9471, 0.1465, 0.0061], ["S", 0.9468, 0.1465, 0.1143], ["Mo", 0.4468, 0.8131, 0.0605], ["S", 0.1144, 0.4804, 0.0067], ["S", 0.1131, 0.4791, 0.1146], ["Mo", 0.4466, 0.3132, 0.0602], ["S", 0.1133, 0.9793, 0.0063], ["S", 0.1133, 0.9794, 0.1144], ["Mo", 0.6135, 0.6459, 0.0602], ["S", 0.2798, 0.3131, 0.0063], ["S", 0.2802, 0.3127, 0.1145], ["Mo", 0.7802, 0.9799, 0.0602], ["S", 0.4465, 0.6462, 0.0064], ["S", 0.4473, 0.6464, 0.1142], ["Mo", 0.6137, 0.1461, 0.0604], ["S", 0.28, 0.8125, 0.0065], ["S", 0.2802, 0.8128, 0.1147], ["Mo", 0.7799, 0.4792, 0.0603], ["S", 0.4464, 0.1457, 0.0065], ["S", 0.4468, 0.1464, 0.1142], ["Mo", 0.9469, 0.8127, 0.0604], ["S", 0.6135, 0.4795, 0.0061], ["S", 0.6132, 0.4791, 0.1143], ["Mo", 0.9469, 0.3131, 0.0602], ["S", 0.613, 0.9791, 0.0063], ["S", 0.6138, 0.9798, 0.1144], ["Ti", 0.1078, 0.2122, 0.3272], ["O", 0.22, 0.2258, 0.8074], ["O", 0.632, 0.1009, 0.6575], ["O", 0.4402, 0.577, 0.2946], ["O", 0.3002, 0.5285, 0.2155], ["O", 0.0359, 0.8225, 0.5847], ["O", 0.1983, 0.1117, 0.3235], ["O", 0.9629, 0.3713, 0.9128], ["O", 0.6838, 0.8365, 0.497], ["O", 0.3136, 0.5463, 0.6553], ["O", 0.5098, 0.3351, 0.561], ["O", 0.5766, 0.1987, 0.8129], ["O", 0.5416, 0.7179, 0.4212], ["O", 0.448, 0.8358, 0.6693], ["O", 0.6733, 0.5023, 0.289], ["Si", 0.4582, 0.1599, 0.8519], ["O", 0.1111, 0.7404, 0.3373], ["O", 0.6689, 0.2081, 0.5682], ["Si", 0.003, 0.2224, 0.7204], ["O", 0.7531, 0.3982, 0.3589], ["Si", 0.7355, 0.2925, 0.7945], ["O", 0.7338, 0.9779, 0.4143], ["Ti", 0.5566, 0.9246, 0.6192], ["O", 0.8943, 0.6305, 0.5209], ["Si", 0.6376, 0.4347, 0.3402], ["Si", 0.8883, 0.6889, 0.5718], ["Si", 0.0926, 0.2238, 0.5577], ["O", 0.0677, 0.3898, 0.7154], ["O", 0.1418, 0.99, 0.6553], ["Ti", 0.3346, 0.1311, 0.3618], ["Ti", 0.2125, 0.3061, 0.4518], ["Si", 0.2059, 0.1075, 0.695], ["O", 0.4482, 0.2936, 0.87], ["O", 0.9648, 0.56, 0.2697], ["O", 0.6208, 0.5558, 0.3684], ["Si", 0.4044, 0.3901, 0.5432], ["O", 0.8419, 0.2868, 0.8309], ["O", 0.1629, 0.4436, 0.4499], ["Si", 0.9136, 0.5216, 0.652], ["Si", 0.8868, 0.2386, 0.8779], ["O", 0.4517, 0.1199, 0.5084], ["Si", 0.075, 0.5952, 0.3111], ["O", 0.7465, 0.8059, 0.2985], ["O", 0.8545, 0.1293, 0.6934], ["O", 0.9714, 0.175, 0.774], ["O", 0.9762, 0.2602, 0.5782], ["Ti", 0.1845, 0.5616, 0.6905], ["O", 0.5608, 0.7411, 0.615], ["O", 0.0843, 0.6043, 0.651], ["Si", 0.0473, 0.1479, 0.817], ["O", 0.3831, 0.4725, 0.4161], ["O", 0.601, 0.981, 0.741], ["O", 0.495, 0.5612, 0.5449], ["O", 0.1645, 0.0057, 0.4939], ["O", 0.7092, 0.6275, 0.7522], ["O", 0.2616, 0.1427, 0.4189], ["Si", 0.2917, 0.0071, 0.5222], ["O", 0.3397, 0.9696, 0.3654], ["Si", 0.4805, 0.6151, 0.6514], ["O", 0.218, 0.6113, 0.29], ["Si", 0.1241, 0.9839, 0.5998], ["Si", 0.5569, 0.6145, 0.7491], ["Ti", 0.7915, 0.5239, 0.473], ["O", 0.7766, 0.4546, 0.7865], ["Ti", 0.6219, 0.742, 0.5522], ["O", 0.4891, 0.8629, 0.5575], ["O", 0.868, 0.2603, 0.4042], ["O", 0.2582, 0.3326, 0.5723], ["O", 0.215, 0.0389, 0.7437], ["O", 0.018, 0.4743, 0.3512], ["Ti", 0.9076, 0.1154, 0.3977], ["O", 0.9904, 0.0176, 0.4303], ["O", 0.3626, 0.2259, 0.68], ["Si", 0.2069, 0.8188, 0.3818], ["O", 0.8479, 0.5716, 0.6112], ["O", 0.7726, 0.7379, 0.5705], ["O", 0.6215, 0.3843, 0.7087], ["Si", 0.5796, 0.2533, 0.5347], ["Si", 0.2856, 0.5193, 0.2713], ["O", 0.0552, 0.0737, 0.5809], ["Si", 0.1224, 0.9978, 0.4397], ["O", 0.6109, 0.6496, 0.2153], ["O", 0.2759, 0.8551, 0.5129], ["Si", 0.4808, 0.3817, 0.6924], ["O", 0.7389, 0.0088, 0.6027], ["O", 0.2745, 0.6895, 0.7359], ["O", 0.5576, 0.6982, 0.7001], ["O", 0.5124, 0.9154, 0.4659], ["O", 0.7483, 0.2454, 0.7425], ["Si", 0.4062, 0.8286, 0.5086], ["O", 0.4991, 0.0932, 0.8954], ["O", 0.6868, 0.3507, 0.4944], ["Si", 0.7027, 0.1136, 0.7084], ["Si", 0.2012, 0.0669, 0.7978], ["O", 0.3611, 0.3418, 0.4903], ["O", 0.1152, 0.86, 0.4165], ["O", 0.1133, 0.1821, 0.6993], ["Si", 0.7515, 0.5097, 0.7377], ["O", 0.8818, 0.5669, 0.7026], ["O", 0.7577, 0.1096, 0.9036], ["O", 0.0903, 0.2224, 0.5009], ["O", 0.26, 0.7196, 0.4056], ["O", 0.4407, 0.4515, 0.7363], ["O", 0.5151, 0.4883, 0.6484], ["O", 0.036, 0.9915, 0.8148], ["O", 0.1182, 0.2587, 0.3871], ["O", 0.3497, 0.6663, 0.4946], ["O", 0.4895, 0.2898, 0.3451], ["O", 0.6555, 0.5681, 0.4556], ["O", 0.9052, 0.5132, 0.4298], ["Si", 0.8871, 0.4081, 0.3869], ["O", 0.2769, 0.0387, 0.576], ["Si", 0.6259, 0.8697, 0.4502], ["O", 0.5109, 0.7028, 0.7804], ["Ti", 0.4664, 0.799, 0.7316], ["O", 0.1802, 0.3574, 0.2871], ["Ti", 0.3113, 0.605, 0.4351], ["Si", 0.5539, 0.5728, 0.4162], ["O", 0.3093, 0.0434, 0.8284], ["O", 0.9185, 0.0914, 0.3356], ["O", 0.9991, 0.1881, 0.8638], ["O", 0.8536, 0.3562, 0.6447], ["Ti", 0.8032, 0.2047, 0.6058], ["Ti", 0.6214, 0.6394, 0.2774], ["H", 0.8702, 0.5412, 0.275], ["H", 0.6758, 0.7197, 0.194], ["H", 0.7936, 0.8998, 0.3114], ["H", 0.3944, 0.5678, 0.2034], ["H", 0.4648, 0.1006, 0.9256], ["H", 0.0423, 0.4565, 0.9019], ["H", 0.6644, 0.0986, 0.9018], ["H", 0.3822, 0.3128, 0.8542]]}, "definitions": "The barrier for holes is the channel's valence edge less the insulator's, and that for electrons is the insulator's conduction edge less the channel's. By our own rule, the glass's valence edge passes over one filled level for every 20 anions, which in oxides usually puts it 0.2 to 0.7 eV under the highest, and with nitrogen can put it further. Its conduction edge passes over up to as many empty levels that are spread over fewer than ten atoms.", "run_times": ["r²SCAN and HSE06 on the channel in our DFT code, 2 runs (3 to 12 atoms): 8 to 30 s each on 16 vCPUs (AMD EPYC, Intel Xeon).", "melt, quench and vibrations of the glass with PET-MAD, 6 runs (111 atoms): 951 to 2,157 s each on 4 vCPUs (AMD EPYC, Intel Xeon).", "r²SCAN relaxation of the glass in our DFT code, 6 runs (111 atoms): 108 to 285 s each on 16 vCPUs (AMD EPYC).", "levels of the glass in our DFT code, once with HSE06 and twice with dielectric-dependent PBE0, 6 runs (111 atoms): 272 to 908 s each on 16 vCPUs (AMD EPYC, Intel Xeon).", "melt and quench of the film with PET-MAD, 16 runs (132 atoms): 1,597 to 3,472 s each on 4 vCPUs (AMD EPYC).", "relaxation of the sheet on the film with PET-MAD and D3, 16 runs (168 atoms): 308 to 651 s each on 4 vCPUs (AMD EPYC).", "r²SCAN+rVV10 relaxation of the stack in our DFT code, 16 runs (168 atoms): 65 to 126 s each on 16 vCPUs (AMD EPYC)."]}